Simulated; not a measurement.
{"formula": "Cd3BeO4", "space_group": "Pmn2_1", "property": "orbital make-up of the electronic states", "method": {"name": "r²SCAN, with Löwdin's projections of the states", "program": "our DFT code", "known_error": "In our tests on 61 crystals, our DFT code and VASP agreed within 0.05 eV on a centre and 1 point on a share nine times in ten, but another choice of orbitals often changes a share by 10 to 60% of itself, and typically moves a centre by 0.1 eV, or by 0.3 for an early metal's d and 0.7 for a metal's p."}, "notes": ["Our DFT code projects the states on free atoms' orbitals, made orthogonal by Löwdin's method, and our own script averages over energy, so counts and shares are approximate.", "A shell's centre is the mean energy of the middle 80% of its filled states, over all its element's atoms, and its marks are the means around their 10% and 90% points. Its count includes its share of the bonds, so a formally empty shell has one too.", "What a shell has below the lowest energy that is counted, as in the 2s bands of N, O and F, is left out, so its count can be short.", "In our tests against measurement (in arXiv:1505.05245 and arXiv:2007.11150), r²SCAN put the d states of Zn and Cd 1.6 to 3.2 eV too high.", "Energies are from the valence-band top, and states are counted down to −12 eV, or −17 for Cd 4d. A shell may have gaps between its marks, so its centre is a mean and needn't be a level. Weight in a distant band can pull a mark far out, and the centre too.", "The shares of the highest filled and the lowest empty state are means over any states that are degenerate with them. Those within 0.3 eV can differ, since a flatter band nearby can outweigh that state.", "The remaining notes are on the crystal's structure and ground state.", "The gap of an oxide of Zn, Cd, In or tetravalent Sn in r²SCAN is often half the real one."], "caution": "Some of these results are doubtful; see the notes after them.", "structure": {"cell": {"a": 6.666, "b": 5.839, "c": 5.415}, "sites": [["Cd", "2a", 0, 0.1474, 0], ["Cd", "4b", 0.2449, 0.3259, 0.4961], ["Be", "2a", 0, 0.8228, 0.4931], ["O", "2a", 0, 0.0914, 0.5959], ["O", "2a", 0, 0.818, 0.1909], ["O", "4b", 0.2081, 0.6884, 0.5922]], "relaxed_in": "r²SCAN", "starting_structure": "a calculated one from the Alexandria database"}, "values": {"filled_shells": {"Cd 4d": {"electrons_per_atom": 9.9, "centre_eV": -6.61, "lower_mark_eV": -7.1, "upper_mark_eV": -5.0}, "O 2p": {"electrons_per_atom": 5.2, "centre_eV": -2.05, "lower_mark_eV": -5.4, "upper_mark_eV": -0.4}}, "shares_within_0.3_eV_of_the_valence_band_top_percent": {"O 2p": 88, "Cd 4d": 10, "the rest": 2}, "shares_within_0.3_eV_of_the_conduction_band_bottom_percent": {"O 2p": 20, "Cd 4d": 1, "the rest": 79}, "shares_of_the_highest_filled_state_percent": {"O 2p": 88, "Cd 4d": 10, "the rest": 1}, "shares_of_the_lowest_empty_state_percent": {"O 2p": 11, "the rest": 89}}, "ground_state": {"method": "r²SCAN", "program": "our DFT code", "energy_above_hull_meV_per_atom": 107, "magnetic_order": "none"}, "notes_on_the_results": {"notes": ["The rest of the states lies in shells that aren't named, such as most elements' outer s, or in no orbital, as between the atoms. At the conduction-band bottom it is so large that the named shells are a poor description. Most metals' empty p shells aren't projected on, so their neighbours' counts and shares take in part of that weight."]}, "run_times": {"this_property": ["Our DFT code, r²SCAN single point with density of states (16 atoms, 150 k-points, 900-point k-mesh for the density of states): 50 s on 16 vCPUs (AMD EPYC)."]}}